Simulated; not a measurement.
{"formula": "Y2ScHf3N6", "space_group": "C2/m", "property": "optical response and colour of a metal", "method": {"name": "r²SCAN", "program": "dft", "known_error": "In our tests on 21 metals, its reflectance near 633 nm missed the measured one by 4 percentage points in the median, but by 19 to 28 in copper, TiN and AuAl₂, and in an earlier test by 38 in VN."}, "notes": ["The spectrum is that of independent particles, without local fields or spin–orbit coupling. The free electrons' damping isn't calculated, but taken as 0.1 eV. The transitions between bands are smeared by 0.1 eV, and their lifetimes, which would smooth peaks and dips, are left out.", "A reflectance is a flat surface's at normal incidence, and the colour is that of its mirror reflection in daylight. They and ε are means over polarisations. The film is free-standing and has that mean ε, and the sunlight is AM1.5G. The sphere is far smaller than the wavelength, and a value for a range is a mean over photon energy. The dip is the lowest clear local minimum from 390 to 750 nm, and its place is only rough.", "The lowest plasmon is taken as the first energy at which ε₁ rises through zero with an ε₂ under 2, or under 5 if that zero is sharp. The strongest peak of energy loss can lie far higher."], "structure": {"cell": {"a": 14.326, "b": 3.263, "c": 6.579, "beta": 103.83}, "sites": [["Y", "4i", 0.3348, 0, 0.6696], ["Sc", "2a", 0, 0, 0], ["Hf", "2c", 0, 0, 0.5], ["Hf", "4i", 0.3356, 0, 0.1656], ["N", "4i", 0.1608, 0, 0.5969], ["N", "4i", 0.1676, 0, 0.0676], ["N", "4i", 0.4948, 0, 0.2519]], "relaxed_in": "r²SCAN", "starting_structure": "a calculated one from the Alexandria database"}, "values": {"unscreened_plasma_energy_of_free_electrons_eV": 6.06, "least_unscreened_plasma_energy_over_polarisations_eV": 5.83, "polarisation_of_plasmon_and_onset": "none, as they are those of the mean ε", "lowest_plasmon_eV": 2.51, "interband_onset_eV": null, "width_of_clear_window_above_plasmon_eV": 0.53, "reflectance_percent": {"450 nm": 3, "550 nm": 74, "633 nm": 87, "650 nm": 88}, "permittivity_at_633_nm": {"ε1": -5.2, "ε2": 1.0}, "dip_in_reflectance": {"wavelength_nm": 470, "reflectance_percent": 1}, "interband_ε2": {"0.5 eV": 21, "0.75 eV": 5.8, "1 eV": 2.6, "1.25 eV": 1.5, "1.5 eV": 0.93, "2 eV": 0.51, "3 eV": 0.77, "5 eV": 4.3}, "plasmonic_quality_−ε1/ε2_at_633_nm": 5.2, "colour_CIELAB": {"L*": 86, "a*": -3, "b*": 96, "C*": 96}, "sunlight_absorbed_by_an_opaque_piece_percent": 26, "daylight_through_a_10_nm_film_percent": 89, "width_of_hyperbolic_range_eV": 0.0, "absorption_of_a_small_sphere_in_water_um2_per_um3": {"400 to 700 nm": 45, "700 to 1350 nm": 2.7}, "mean_interband_ε2_from_800_to_2500_nm": 4.5}, "ground_state": {"method": "r²SCAN", "program": "dft", "energy_above_hull_meV_per_atom": 19, "magnetic_order": "none"}, "notes_on_the_results": {"notes": ["The free electrons' plasma energy is 6.06 eV (6.3 at 26° from a, 6.0 at 40° from c and 5.8 along b). With the transitions between bands, the lowest plasmon lies at 2.51 eV, where the mean ε₁ rises through zero and ε₂, with the free electrons' part, is 0.52.", "The mean ε₂ of the transitions between bands is already over 1 at 0.3 eV, the lowest energy that is looked at, so no onset is given. But it falls under 1 higher up. Counting only energies below 5 eV, it stays there longest from 1.46 eV, and that stretch ends at 3.04 eV. It stays under 1 from the plasmon up to 3.04 eV, which is a clear window of 0.53 eV.", "At 633 nm, depending on the polarisation, the reflectance runs from 85 to 89%, a contrast of 4 points.", "Between 0.5 and 5 eV, a small sphere of it in water absorbs with its most prominent peak at 2.11 eV, where its cross-section for each volume is 269 μm² per μm³ and ε is −3.5 + 0.68i. The sphere's plasmon needs ε₁ near −3.5 and a small ε₂."]}, "run_times": {"this_property": ["r²SCAN single point with independent-particle optics (12 atoms, 450 k-points, 150 bands, k·p interpolation between the k-points): 68 s on 16 vCPUs (AMD EPYC)."]}}